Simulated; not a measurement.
{"formula": "Sr4CuGa3", "space_group": "Pmm2", "property": "optical response and colour of a metal", "method": {"name": "r²SCAN", "program": "our DFT code", "known_error": "In our tests on 21 metals, its reflectance near 633 nm missed the measured one by 4 percentage points in the median, but by 19 to 28 in copper, TiN and AuAl₂, and in an earlier test by 38 in VN."}, "notes": ["The spectrum is that of independent particles, without local fields or spin–orbit coupling. The free electrons' damping isn't calculated, but taken as 0.1 eV. The transitions between bands are smeared by 0.1 eV, and their lifetimes, which would smooth peaks and dips, are left out.", "A reflectance is a flat surface's at normal incidence, and the colour is that of its mirror reflection in daylight. They and ε are means over polarisations. The film is free-standing and has that mean ε, and the sunlight is AM1.5G. The sphere is far smaller than the wavelength, and a value for a range is a mean over photon energy. The dip is the lowest clear local minimum from 390 to 750 nm, and its place is only rough.", "The lowest plasmon is taken as the first energy at which ε₁ rises through zero with an ε₂ under 2, or under 5 if that zero is sharp. The strongest peak of energy loss can lie far higher. Over 8 eV ε₁ often grazes zero, so the plasmon can be many eV wide, and another zero could have counted. Its energy hasn't been tested against measurement."], "structure": {"cell": {"a": 4.423, "b": 4.868, "c": 11.329}, "sites": [["Sr", "1a", 0, 0, 0], ["Sr", "1b", 0, 0.5, 0.4973], ["Sr", "1c", 0.5, 0, 0.7145], ["Sr", "1d", 0.5, 0.5, 0.2135], ["Cu", "1a", 0, 0, 0.312], ["Ga", "1b", 0, 0.5, 0.7971], ["Ga", "1c", 0.5, 0, 0.4016], ["Ga", "1d", 0.5, 0.5, 0.9175]], "relaxed_in": "r²SCAN", "starting_structure": "a calculated one from the Alexandria database"}, "values": {"unscreened_plasma_energy_of_free_electrons_eV": 2.77, "least_unscreened_plasma_energy_over_polarisations_eV": 1.58, "polarisation_of_plasmon_and_onset": "along a", "lowest_plasmon_eV": 10.5, "interband_onset_eV": null, "reflectance_percent": {"450 nm": 47, "550 nm": 46, "633 nm": 51, "650 nm": 52}, "permittivity_at_633_nm": {"ε1": -3.6, "ε2": 10}, "dip_in_reflectance": {"wavelength_nm": 500, "reflectance_percent": 42}, "interband_ε2": {"0.5 eV": 52, "0.75 eV": 31, "1 eV": 17, "1.25 eV": 16, "1.5 eV": 18, "2 eV": 9.5, "3 eV": 6.2, "5 eV": 4.0}, "plasmonic_quality_−ε1/ε2_at_633_nm": 0.37, "colour_CIELAB": {"L*": 74, "a*": 5, "b*": 1, "C*": 5}, "sunlight_absorbed_by_an_opaque_piece_percent": 46, "daylight_through_a_10_nm_film_percent": 44, "width_of_hyperbolic_range_eV": 0.0, "absorption_of_a_small_sphere_in_water_um2_per_um3": {"400 to 700 nm": 28, "700 to 1350 nm": 8.2}, "mean_interband_ε2_from_800_to_2500_nm": 25}, "ground_state": {"method": "r²SCAN", "program": "our DFT code", "energy_above_hull_meV_per_atom": 43, "magnetic_order": "none"}, "repeats": [{"of": "a metal's optical spectrum", "report": ["Where the record gives no value, any figure that this repeat has for it isn't a value either.", "Optical spectrum by independent particles, in VASP with r²SCAN, on the structure that r²SCAN relaxed in our DFT code, without local fields or spin–orbit coupling. It takes from our DFT code what the highest bands add to ε₁. The free electrons' damping isn't calculated, but taken as 0.1 eV. VASP smears the transitions by 0.25 eV, against 0.1 in our DFT code, so more of the lowest ones' absorption can show at 0.5 eV.", "The free electrons' plasma energy is 2.73 eV (3.5 along a, 2.8 along b and 1.5 along c). The plasmon is given for light polarised along a, where the crystal conducts best. With the other transitions, the lowest plasmon lies at 10.50 eV, where that polarisation's ε₁ rises through zero and ε₂, with the free electrons' part, is 0.33.", "The transitions between bands give a mean ε₂ of 55 at 0.5 eV, 21 at 1 eV, 9.9 at 2 eV, 6.8 at 3 eV and 4.1 at 5 eV. Up to 8 eV, it has a peak of 5.9 at 4.1 eV. For light polarised along a, their ε₂ is already over 1 at 0.3 eV, the lowest energy that is looked at, so no onset is given. A clear window, in which it stays under 1 just above the plasmon, is looked for only where the plasmon lies under 5 eV.", "At 633 nm (1.96 eV) the mean ε is −3.5 + 10i, so that −ε₁/ε₂ is 0.34, and a flat surface reflects 51%, as a mean over polarisations. By axis, ε is −8.7 + 8.9i along a, 2.1 + 7.9i along b and −3.9 + 14i along c. By axis it reflects 66% along a, 34% along b and 55% along c, a contrast of 32 points.", "It reflects 44% at 450 nm, 46% at 550 nm and 52% at 650 nm. In daylight that is a lightness L* of 74, with a* = 4 (red is positive and green negative) and b* = 3 (yellow is positive and blue negative), for a chroma of 5.", "An opaque piece absorbs 47% of sunlight (AM1.5G), and a free film 10 nm thick, with its ε averaged over directions, would pass 43% of daylight.", "A sphere of it in water, far smaller than the wavelength, has a cross-section for absorption, in μm² for each μm³, of 27 from 400 to 700 nm and 8.1 from 700 to 1350 nm, as means over photon energy. Between 0.5 and 5 eV its most prominent peak is at 3.46 eV, where it is 64 and ε is −2.8 + 3.7i for the polarisation that absorbs most. By 5 eV it has risen further, to 100. The sphere's plasmon needs ε₁ near −3.5 and a small ε₂.", "From 800 to 2500 nm the transitions between bands give a mean ε₂ of 26. Within that range their ε₂ is 55 at 0.5 eV, 35 at 0.75 eV, 21 at 1 eV, 17 at 1.25 eV and 16 at 1.5 eV.", "From 0.3 eV, the lowest energy that is looked at, to 4.69 eV, ε₁ is negative for one polarisation and positive for another. But to count as hyperbolic it has to be larger in size than ε₂ in both, and no such range is 0.05 eV wide. Within that stretch it comes nearest at 0.96 eV, where ε is −36 + 33i along a, −6.5 + 14i along b and 11 + 22i along c.", "These values are from the mean of the spectra on several k-meshes, whose plasma energies are 2.7, 2.7 and 2.8 eV."]}], "notes_on_the_results": {"notes": ["The free electrons' plasma energy is 2.77 eV (3.4 along a, 2.9 along b and 1.6 along c). The plasmon is given for light polarised along a, where the crystal conducts best. With the transitions between bands, the lowest plasmon lies at 10.50 eV, where that polarisation's ε₁ rises through zero and ε₂, with the free electrons' part, is 0.32. By axis, the lowest plasmons are: none under 8 eV along a, none under 8 eV (a zero at 1.66 eV is too damped) along b and 3.70 eV (a zero at 0.21 eV is too damped) along c.", "Up to 8 eV, the mean ε₂ of the transitions between bands has a local peak of 6.1 at 4.1 eV. For light polarised along a, the ε₂ of the transitions between bands is already over 1 at 0.3 eV, the lowest energy that is looked at, so no onset is given. A clear window, in which it stays under 1 just above the plasmon, is looked for only where the plasmon lies under 5 eV.", "At 633 nm, by axis, ε is −7.8 + 8.7i along a, 2.8 + 7.5i along b and −5.9 + 14i along c. Depending on the polarisation, it reflects 64% along a, 32% along b and 58% along c, a contrast of 32 points.", "Between 0.5 and 5 eV, a small sphere of it in water absorbs with its most prominent peak at 3.36 eV, where its cross-section for each volume is 62 μm² per μm³ and ε is −2.8 + 4.2i for the polarisation that absorbs most. By 5 eV that cross-section has risen further, to 98. The sphere's plasmon needs ε₁ near −3.5 and a small ε₂.", "From 1.67 eV to 4.69 eV, ε₁ is negative for one polarisation and positive for another, and that is the widest of several such stretches. But to count as hyperbolic it has to be larger in size than ε₂ in both, and no such range is 0.05 eV wide. Within that stretch it comes nearest at 3.64 eV, where ε is −2.0 + 3.8i along a, 2.7 + 5.9i along b and −0.75 + 4.1i along c."]}, "run_times": {"this_property": ["Our DFT code, r²SCAN single point with independent-particle optics (8 atoms, 252 k-points, 86 empty bands, k·p interpolation between the k-points): 59 min on 4 vCPUs (AMD EPYC)."]}}